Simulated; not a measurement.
{"formula": "PrBe13", "space_group": "Fm-3c", "property": "relaxed structure and formation energy", "method": {"name": "r²SCAN", "program": "our DFT code", "known_error": "On compounds of trivalent lanthanides with 4f in the core in our tests, it missed measured volumes by 1.5% and five formation enthalpies by 0.1 eV per atom on average. Its competing phases and elements may have used one too. Put on one zero, their energies agreed within 0.13 meV per atom in nine of ten, but about one magnetic run in fifty ended in another state."}, "notes": ["A learned potential took the relaxation's first steps, and DFT finished it. No distortion of lower symmetry was looked for, except any that an order of spins or orbitals brings, so the crystal may be unstable against one.", "The hull is built from a list of measured and predicted phases of these elements, in the same method. Most of those were relaxed by a learned potential and then loosely by DFT, which in a few left the potential's cell as it was.", "The states at the Fermi level are averaged over about 0.1 eV.", "A label such as Be1 counts that element's sites, in the structure's order.", "The formation energy is relative to double hcp Pr and hcp Be.", "Our list of phases has no other structure of this formula, so none was compared.", "Pr is calculated as trivalent, with its 4f electrons held in the core, so their moment and levels are left out. Its PAW file is pslibrary's, regenerated with an added f projector that was set by agreement with VASP.", "Holding 4f in the core leaves false steps in formation energy from one lanthanide to the next. The energy above the hull mostly cancels these steps. A frozen 4f shell overstates the lanthanides' contraction. In our r²SCAN tests against measured cells, insulators' volumes were typically 2% too large with Pr or Nd and 1 to 2% too small with Dy to Tm, against 0.5% too large with Y, La or Lu."], "values": {"formation_energy_eV_per_atom": -0.162, "energy_above_hull_meV_per_atom": 0, "band_gap_eV": 0.0, "states_at_fermi_level_per_eV_per_atom": 0.19, "unenhanced_sommerfeld_coefficient_mJ_per_K2_per_mol_of_atoms": 0.44, "density_g_per_cm3": 3.1, "volume_Å3_per_atom": 9.88, "magnetic_order_without_4f_moments": "none", "dimensions_of_bonding": 3, "is_polar": false, "nearest_neighbours_Å": {"Be–Be": 2.15, "Pr–Be": 3.05}, "neighbours": {"Pr": "24 Be at 3.05 Å", "Be1": "12 Be at 2.15 Å [icosahedron]", "Be2": "10 Be at 2.15 to 2.32 Å and 2 Pr at 3.05 Å"}, "lowest_mixture_of_other_formulas": [{"formula": "PrBe11", "space_group": "I4_1/amd", "share_of_atoms": 0.857, "formation_energy_eV_per_atom": -0.098, "structure_is_by_analogy": true}, {"formula": "Be", "share_of_atoms": 0.143}], "energy_above_that_mixture_meV_per_atom": -78}, "measured": ["Measured: density 3.076 g/cm³ (X-ray density)."], "structure": {"cell": {"a": 10.345}, "sites": [["Pr", "8a", 0.25, 0.25, 0.25], ["Be", "8b", 0, 0, 0], ["Be", "96i", 0, 0.1122, 0.1754]], "relaxed_in": "r²SCAN", "before_relaxation": {"source": "a calculated one from the Materials Project", "space_group": "Fm-3c", "cell": {"a": 10.341}, "sites": [["Pr", "8a", 0.25, 0.25, 0.25], ["Be", "8b", 0, 0, 0], ["Be", "96i", 0, 0.1128, 0.1756]]}}, "notes_on_the_results": {"notes": ["The relaxed crystal is itself among the listed phases, one from the Materials Project, and the Materials Project or the COD lists a sample in its space group.", "No moments survive from a start with parallel spins."]}, "run_times": {"relaxation_and_ground_state": ["The learned potential PET-OMat, first guess at the structure, which DFT may not use (28 atoms): 11 s on 4 vCPUs (Intel Xeon).", "Our DFT code, r²SCAN single point, 4 runs (28 atoms): from 7 s (5×5×5 k-mesh, light settings) to 12 s (7×7×7 k-mesh) on 4 vCPUs (AMD EPYC), summing to 41 s.", "Our DFT code, r²SCAN relaxation (28 atoms, 5×5×5 k-mesh, 6 steps): 8 s on 16 vCPUs (AMD EPYC).", "Our DFT code, r²SCAN single point with band energies (28 atoms, 6×6×6 k-mesh, bands at 47 k-points): 7 s on 16 vCPUs (AMD EPYC).", "Together these used 7.5 vCPU-minutes."]}}